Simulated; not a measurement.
{"material": "amorphous SiO₂/largely crystalline HfO₂ with an oxide layer of Rb", "family": "dipole layers between amorphous silica and largely crystalline hafnia", "design": {"dopant": "Rb", "codopant": null, "share": 50}, "added_cations_1e14_per_cm2": {"Rb": 7.26}, "method": "Learned potentials made this structure. NEP89 quenched the two films, and PET-MAD relaxed them, and then, with every mass set to 25 u, melted the middle of the stack at 5000 K, held it at 3200 K for 4.5 ps, cooled it to 1400 K in 9 ps and then to 100 K, and relaxed it. r²SCAN at 500 eV (PAW, Γ point, dipole correction) then relaxed it for up to 12 steps, towards 0.12 eV/Å. Atoms tagged 0 stayed where the potentials put them, and those tagged 2 moved as one body. The undoped stacks' and crystalline oxides' values were calculated beforehand in the DFT code, with the same PAW files. A threshold shift is the vacuum step of a blank, which is the same stack with a layer of HfO₂, less this stack's.", "check_against_measurements": "This method missed its check: for six elements, differences between mean shifts were 0.32 V off, where 0.25 was allowed and predicting no change gives 0.44. That supports a large change's direction, and not its size. The other quantities are unchecked. No measured shift was compared for Rb.", "limits": "There is no silicon channel, gate metal or fixed charge, and the layer was put at the interface by hand. The potentials have no explicit long-range electrostatics. PET-MAD's energies favour large dipoles more than r²SCAN's do, so it probably exaggerates differences between layers. The slab's free faces can set its gap. The melt's height is fixed by an assumed volume for each oxide, which the added thickness mostly repeats.", "note": "This is one small glass. Its step scatters from glass to glass by 0.6 to 1.2 V, depending on the layer, so only the mean of many is a prediction. A state's shares are as the DFT code divides it among the atoms, and another division would give other shares.", "zero_of_the_shifts": "The blank only adds HfO₂ to HfO₂, which should shift nothing, yet its vacuum step lies 0.26 ± 0.05 V from that of the stack with no layer, for an unknown cause. So the zero of these shifts is unsure by about that much, and those from the blank were mostly more negative than the measured ones.", "threshold_shift_of_all_cells_V": {"mean": -2.166, "standard_error": 0.126, "cells": 112, "mean_from_the_stack_with_no_layer": -1.906}, "r2SCAN": {"vacuum_step_hafnia_less_silica_eV": -0.354, "slab_gap_eV": 3.185, "highest_filled_state_shares": {"O": 0.91, "Si": 0.0, "Hf": 0.05, "Rb": 0.03}, "lowest_empty_state_shares": {"O": 0.55, "Si": 0.13, "Hf": 0.01, "Rb": 0.31}, "threshold_shift_V": -1.291, "largest_force_left_eV_per_angstrom": 0.088, "dopants": {"Rb": {"effective_coordination_number": 4.48, "oxygen_bond_angstrom": 2.809, "share_of_its_oxygens_on_Si": 0.46, "share_of_its_oxygens_on_Hf": 0.58}}, "Si_O_Si_bridges": 47, "oxygens_on_one_Si": 3, "O_O_bonds": 0}, "structure_from_the_learned_potentials": {"cell_angstrom": [10.5, 10.5, 29.0], "elements": "O O O O O O Si Si Si O O O Si O Si Si Si Si O O O O O Si O O O Si O O Si O O O Si O O O Si O O Si O O O O O Si Si O Si O O O O O Si O O Si O Si O Si Si Si O O Si O O O O Hf Hf O Hf Hf O O Hf O O O Hf O O O O O O O Hf O Hf O O O O O Hf Hf O O O Hf Hf Hf O Hf O Hf O O O Hf O Hf O O O O O Hf O O O O O Hf O O Hf O Hf O O O Hf O O Hf Hf O Rb Rb Rb O Rb Rb Rb Rb O Rb O O", "tags": "110011000000110100011000011101011011011011000001000010111000010101010111122221121222212121222121212221222112111121121212212111122212111111112212111111111111", "positions_angstrom": [[0.851, 5.339, 11.88], [3.145, 5.383, 10.473], [2.245, 6.961, 5.836], [9.739, 0.756, 5.049], [0.497, 1.074, 10.858], [7.15, 10.152, 9.839], [4.377, 3.445, 6.617], [8.325, 4.834, 6.398], [2.793, 5.748, 6.764], [3.972, 4.904, 5.985], [1.731, 2.239, 8.687], [9.006, 8.667, 5.377], [4.888, 0.254, 11.95], [6.5, 0.143, 12.272], [6.05, 4.673, 8.625], [7.78, 0.346, 11.192], [5.438, 9.182, 6.453], [8.047, 7.608, 6.174], [8.058, 1.578, 6.82], [2.402, 2.71, 11.143], [3.866, 7.866, 10.355], [2.16, 9.079, 7.586], [0.265, 2.458, 6.626], [9.608, 6.411, 8.408], [4.755, 3.789, 8.177], [6.988, 4.021, 9.788], [2.93, 6.902, 12.583], [0.278, 10.024, 11.381], [3.973, 8.956, 5.778], [8.024, 1.926, 11.022], [6.451, 1.424, 6.698], [4.21, 1.558, 12.639], [3.129, 4.254, 12.931], [10.213, 9.863, 7.256], [10.104, 4.816, 10.928], [0.129, 3.586, 10.066], [1.187, 9.284, 5.179], [5.504, 6.054, 9.328], [2.888, 2.574, 12.674], [9.506, 5.06, 7.51], [9.568, 6.045, 9.98], [2.495, 5.421, 11.958], [5.422, 9.258, 8.097], [1.712, 4.614, 7.236], [3.032, 2.526, 6.503], [6.487, 8.022, 6.047], [5.645, 2.652, 5.986], [3.935, 6.463, 9.545], [9.346, 2.083, 5.96], [3.34, 6.514, 8.077], [2.411, 8.58, 6.05], [6.914, 4.845, 7.244], [8.788, 4.399, 11.753], [8.411, 7.38, 7.783], [0.304, 9.382, 9.716], [9.036, 9.894, 11.468], [1.162, 2.33, 10.185], [0.404, 7.352, 8.18], [8.251, 6.157, 5.46], [1.647, 2.975, 7.258], [6.047, 0.08, 5.894], [3.097, 8.346, 11.731], [5.942, 1.275, 8.23], [7.451, 3.453, 11.3], [10.173, 9.781, 5.635], [5.736, 10.47, 9.126], [8.738, 3.546, 5.476], [4.674, 0.246, 10.327], [0.667, 8.96, 8.2], [6.397, 3.583, 12.436], [1.72, 9.068, 11.592], [1.975, 2.078, 13.856], [9.284, 6.304, 16.53], [2.081, 4.429, 22.418], [9.078, 4.423, 22.425], [0.33, 0.287, 22.127], [0.335, 7.012, 23.52], [7.499, 8.311, 19.765], [5.586, 9.177, 20.192], [7.332, 5.538, 22.14], [9.35, 0.196, 18.257], [7.332, 0.289, 22.134], [5.584, 5.868, 23.951], [0.314, 3.009, 21.936], [3.831, 1.759, 23.52], [7.106, 6.884, 18.438], [2.08, 0.619, 23.937], [0.371, 9.232, 18.17], [5.578, 3.057, 23.904], [1.89, 0.365, 16.209], [2.09, 8.312, 23.883], [3.848, 8.261, 21.931], [0.326, 1.76, 23.519], [9.284, 7.014, 19.646], [3.839, 7.014, 23.519], [0.008, 4.301, 18.172], [9.085, 8.31, 23.897], [7.31, 4.232, 18.07], [2.085, 5.872, 23.943], [2.073, 3.059, 23.886], [5.585, 9.674, 22.415], [0.398, 8.172, 19.879], [9.081, 0.614, 23.944], [3.834, 0.289, 22.125], [5.589, 8.31, 23.894], [7.303, 3.11, 19.798], [5.374, 0.084, 18.414], [5.584, 4.423, 22.427], [2.052, 9.546, 20.293], [3.98, 3.02, 19.688], [4.22, 3.973, 18.006], [5.589, 5.51, 17.915], [5.576, 0.614, 23.942], [5.541, 0.327, 16.558], [1.923, 6.987, 19.663], [7.329, 1.76, 23.527], [5.595, 4.211, 20.334], [9.08, 9.673, 22.418], [3.534, 1.283, 18.711], [9.088, 5.867, 23.948], [3.839, 3.01, 21.938], [7.438, 9.785, 18.361], [3.836, 5.536, 22.135], [2.049, 0.017, 18.12], [8.787, 1.892, 19.205], [4.522, 6.543, 19.169], [5.861, 1.742, 19.491], [9.072, 3.057, 23.902], [7.327, 3.007, 21.942], [2.083, 9.678, 22.411], [9.152, 9.531, 20.276], [0.331, 5.535, 22.134], [3.631, 8.066, 19.857], [2.097, 3.733, 20.176], [0.186, 3.086, 19.675], [9.021, 4.23, 20.339], [9.776, 2.344, 14.475], [9.465, 0.307, 16.323], [0.377, 0.873, 14.72], [0.283, 10.255, 13.096], [0.329, 8.26, 21.934], [7.337, 7.014, 23.526], [8.912, 5.585, 18.208], [7.338, 8.258, 21.936], [3.849, 2.356, 15.87], [10.393, 4.79, 14.602], [3.904, 8.826, 15.406], [0.661, 1.318, 18.8], [7.379, 7.572, 10.76], [7.731, 8.419, 15.904], [2.151, 5.708, 17.357], [5.531, 5.673, 13.664], [3.724, 9.21, 18.164], [7.33, 2.084, 15.217], [5.159, 6.174, 16.195], [4.2, 9.333, 12.489]]}, "structure_after_r2SCAN": {"cell_angstrom": [10.5, 10.5, 29.0], "elements": "O O O O O O Si Si Si O O O Si O Si Si Si Si O O O O O Si O O O Si O O Si O O O Si O O O Si O O Si O O O O O Si Si O Si O O O O O Si O O Si O Si O Si Si Si O O Si O O O O Hf Hf O Hf Hf O O Hf O O O Hf O O O O O O O Hf O Hf O O O O O Hf Hf O O O Hf Hf Hf O Hf O Hf O O O Hf O Hf O O O O O Hf O O O O O Hf O O Hf O Hf O O O Hf O O Hf Hf O Rb Rb Rb O Rb Rb Rb Rb O Rb O O", "tags": "110011000000110100011000011101011011011011000001000010111000010101010111122221121222212121222121212221222112111121121212212111122212111111112212111111111111", "positions_angstrom": [[0.856, 5.378, 11.876], [3.134, 5.437, 10.447], [2.245, 6.961, 5.836], [9.739, 0.756, 5.049], [0.539, 1.082, 10.845], [7.163, 10.16, 9.826], [4.377, 3.445, 6.617], [8.325, 4.834, 6.398], [2.793, 5.748, 6.764], [3.972, 4.904, 5.985], [1.731, 2.239, 8.687], [9.006, 8.667, 5.377], [4.918, 0.307, 11.933], [6.53, 0.214, 12.246], [6.05, 4.673, 8.625], [7.808, 0.386, 11.163], [5.438, 9.182, 6.453], [8.047, 7.608, 6.174], [8.058, 1.578, 6.82], [2.457, 2.766, 11.076], [3.988, 7.886, 10.338], [2.16, 9.079, 7.586], [0.265, 2.458, 6.626], [9.608, 6.411, 8.408], [4.755, 3.789, 8.177], [7.009, 4.031, 9.761], [2.929, 6.978, 12.534], [0.322, 10.022, 11.329], [3.973, 8.956, 5.778], [8.061, 1.955, 10.94], [6.451, 1.424, 6.698], [4.221, 1.601, 12.61], [3.17, 4.324, 12.88], [10.213, 9.863, 7.256], [10.11, 4.831, 10.939], [0.143, 3.604, 10.077], [1.187, 9.284, 5.179], [5.525, 6.059, 9.313], [2.922, 2.646, 12.609], [9.506, 5.06, 7.51], [9.583, 6.056, 9.976], [2.5, 5.489, 11.938], [5.422, 9.258, 8.097], [1.712, 4.614, 7.236], [3.032, 2.526, 6.503], [6.487, 8.022, 6.047], [5.645, 2.652, 5.986], [3.966, 6.486, 9.533], [9.346, 2.083, 5.96], [3.34, 6.514, 8.077], [2.411, 8.58, 6.05], [6.914, 4.845, 7.244], [8.774, 4.431, 11.736], [8.411, 7.38, 7.783], [0.242, 9.375, 9.695], [9.056, 9.941, 11.46], [1.183, 2.354, 10.186], [0.404, 7.352, 8.18], [8.251, 6.157, 5.46], [1.647, 2.975, 7.258], [6.047, 0.08, 5.894], [3.173, 8.403, 11.674], [5.942, 1.275, 8.23], [7.471, 3.458, 11.267], [10.173, 9.781, 5.635], [5.745, 10.471, 9.124], [8.738, 3.546, 5.476], [4.688, 0.277, 10.313], [0.667, 8.96, 8.2], [6.391, 3.543, 12.381], [1.854, 9.176, 11.387], [1.952, 2.18, 13.747], [9.304, 6.448, 16.214], [2.148, 4.587, 22.113], [9.145, 4.581, 22.119], [0.396, 0.445, 21.821], [0.402, 7.17, 23.214], [7.562, 8.455, 19.469], [5.651, 9.333, 19.892], [7.399, 5.696, 21.834], [9.407, 0.348, 18.027], [7.399, 0.447, 21.828], [5.651, 6.027, 23.645], [0.381, 3.167, 21.63], [3.898, 1.917, 23.214], [7.163, 7.013, 18.165], [2.146, 0.777, 23.631], [0.428, 9.395, 17.893], [5.645, 3.215, 23.598], [1.936, 0.492, 15.984], [2.156, 8.47, 23.577], [3.915, 8.419, 21.626], [0.392, 1.919, 23.213], [9.352, 7.177, 19.32], [3.906, 7.172, 23.213], [0.064, 4.432, 17.822], [9.152, 8.468, 23.591], [7.37, 4.372, 17.75], [2.152, 6.03, 23.637], [2.14, 3.217, 23.58], [5.652, 9.832, 22.109], [0.464, 8.316, 19.583], [9.148, 0.772, 23.639], [3.901, 0.447, 21.819], [5.656, 8.469, 23.589], [7.366, 3.277, 19.498], [5.436, 0.228, 18.142], [5.651, 4.581, 22.122], [2.112, 9.699, 19.994], [4.047, 3.182, 19.393], [4.27, 4.127, 17.705], [5.652, 5.653, 17.623], [5.643, 0.772, 23.637], [5.599, 0.418, 16.282], [1.986, 7.145, 19.345], [7.395, 1.918, 23.221], [5.664, 4.386, 20.015], [9.147, 9.831, 22.112], [3.609, 1.448, 18.417], [9.154, 6.025, 23.643], [3.906, 3.168, 21.632], [7.503, 9.923, 18.08], [3.903, 5.694, 21.829], [2.109, 0.174, 17.889], [8.852, 2.064, 18.92], [4.58, 6.703, 18.857], [5.932, 1.91, 19.184], [9.139, 3.215, 23.597], [7.394, 3.165, 21.636], [2.15, 9.836, 22.106], [9.216, 9.685, 19.977], [0.398, 5.693, 21.828], [3.698, 8.212, 19.565], [2.159, 3.902, 19.862], [0.249, 3.263, 19.37], [9.086, 4.415, 20.017], [9.735, 2.284, 14.023], [9.5, 0.446, 16.088], [0.378, 0.899, 14.523], [0.383, 10.106, 13.022], [0.396, 8.418, 21.628], [7.404, 7.172, 23.22], [8.961, 5.738, 17.902], [7.405, 8.416, 21.631], [3.924, 2.459, 15.661], [10.488, 4.654, 14.609], [3.883, 8.892, 15.238], [0.72, 1.481, 18.545], [7.433, 7.614, 10.742], [7.783, 8.616, 15.592], [2.238, 5.873, 17.046], [5.643, 5.788, 13.438], [3.784, 9.373, 17.897], [7.328, 2.172, 14.919], [5.21, 6.337, 15.911], [4.268, 9.368, 12.462]]}, "run_times": ["melt and quench of 2 cells with the learned potential PET-MAD, 64 runs (156 atoms): 2,021 to 5,232 s each on 4 vCPUs (AMD EPYC, Intel Xeon).", "r²SCAN relaxation, 121 runs (156 atoms): 140 to 1,164 s each on 16 vCPUs (AMD EPYC, Intel Xeon).", "HSE06 single point, 4 runs (156 atoms): 389 to 1,005 s each on 16 vCPUs (AMD EPYC, Intel Xeon)."]}